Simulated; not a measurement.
{"case": "N in place of Si at the interface of SiO₂ on Si(001), graded model", "method": "The results below are calculated by density functional theory, and not measured. Each follows the name of its functional. The learned potential PET-MAD relaxed 278 starting structures. From its lowest, undistorted sites and displacements of the best, r²SCAN in our DFT code (PAW, 500 eV, Gaussian smearing of 0.1 eV) relaxed 44 to 0.02 eV/Å on a shifted 3×3 k-mesh, and gave the listed sites' values on 6×6. The slab has a dipole correction. Its two ends are held, at the distance that PET-MAD's relaxation or else the clean cell gave, unless r²SCAN's stress across it was over 0.3 GPa and so reset that. HSE06, also in our DFT code, ran on the whole cell at r²SCAN's structures. Its value is its difference from r²SCAN on 3×3, added to r²SCAN's. Taking that on 2×2 instead moves the energies and shifts that are given by up to 0.09 eV. For the lower density, only each region's lowest site, and any undistorted rival of a distorted one, were relaxed again by r²SCAN in a wider cell, with spin where they had it and values on 3×3. The meshes leave a change of under about 0.03 eV between the densities unresolved. A site has spin only where a moment is given, but HSE06 also allows it on the others that have no wide gap. Nothing has spin–orbit coupling.", "check_against_measurements": "This method failed its check against measurements: at Si/SiO₂, r²SCAN missed six segregation energies from silicon's interior by 0.46 eV (root mean square), binding all five donors and acceptors 0.4 to 0.5 eV too weakly, and HSE06 did no better. Four energies that involve the oxide's interior put the dopant 2.5 to 4.6 eV too high there, and five potential steps missed measured changes in the band offset, mostly at unknown densities of dopant, by 1.06 eV, against 0.64 eV for guessing no change. No measurement tested the offsets themselves, which site is lowest, or any interface but SiO₂ on Si and on SiC.", "numerical_checks": "In 13 cases at insulators, r²SCAN single points in VASP came within 0.06 eV of our DFT code's for one segregation energy each and any shift, and a finer k-mesh moved those by up to 0.03 eV. A longer search found one lower site for that energy, of N by 0.18 eV, and a form of Se in Si that only a dense sheet can take.", "limits": "This is one ordered interface at 0 K, with one dopant atom in each cell. It has no steps, dislocations, vacancies, clusters or second phases, which can dominate a real sample, and nothing tests whether so much of the dopant would dissolve.", "interface": "Calculated figures here are r²SCAN's, unless another method is named. The slab has 30 Å of Si(001), at r²SCAN's lattice constant (a = 5.444 Å), under 15 Å of SiO₂. The oxide is one small network of SiO₄ tetrahedra, of about 2.1 g/cm³ on average, which stands in for the glass but repeats with the cell. The middle of its widest cage is about 3.1 Å from the nearest atom. No bond dangles, and hydrogen closes both outer faces. The cell has four Si atoms that bond both to O and to the semiconductor, with which they are counted. They lie over 2.4 Å of height, and of them one has one O neighbour, two have two O neighbours and one has three O neighbours. One O atom bridges two of them. It is from 256 networks that were annealed by switching bonds under a model of springs. Of the denser ones with this bonding, the learned potential PET-MAD picked and annealed four of low energy, and r²SCAN's energies chose among those. A real interface has many local structures, and this is only one. It was relaxed in r²SCAN with its top free, and its outer atoms at both ends are held from then on. Two dozen coolings of 3 ps with PET-MAD, which began at 700 to 1900 K, all returned to it.", "definitions": "The segregation energy is that of the cell with N on the lowest site found at the interface, less that with it on the lowest found in one side's interior, both in place of Si. It is negative where the dopant prefers the interface, which reaches from about 4.2 Å under the boundary to 3.5 Å over it. The boundary is the height at which Si, below, meets SiO₂. The energies in sites count from that lowest site at the interface. Every cell is neutral and has one dopant, so in an interior too the dopants form a sheet. Its carriers can pass to the other side, 1 to 2 nm away, so that reference isn't a bulk crystal's at a set Fermi level. The shift, or potential step, is the rise that the dopant gives to the bands of SiO₂ against those of Si, from the electrostatic potential at each side's deep atoms. N was also tried in place of O or as an interstitial, with DFT only where the potential put that near the lowest. Sites that replace different atoms are compared at the chemical potentials that the crystals Si and SiO₂ set, which is the oxygen-poor limit, with silica or germania in the quartz form.", "warnings": ["Some of these results are doubtful; see the notes after them."], "dopant_density_in_1e14_per_cm2": 1.69, "segregation_energy_eV": {"from the interior of Si": {"r2SCAN": -1.17, "HSE06": -1.17}, "from the interior of SiO₂": {"r2SCAN": null, "HSE06": null}}, "potential_step_eV": {"r2SCAN": -0.14, "HSE06": -0.13}, "lowest_site_at_the_interface": {"relaxed_in": "r2SCAN", "place": "the second atomic layer of Si", "sort": "in place of Si", "height_over_the_boundary_A": -2.2, "neighbours": "3 Si at 1.80 to 1.84 Å", "replaces_atom": 6, "moved_off_that_site_A": 0.7, "moment_muB": {"r2SCAN": 1.0}}, "partition_energy_eV": {"inside SiO₂ less inside Si": {"r2SCAN": null, "HSE06": null}}, "at_a_lower_density_in_r2SCAN": {"dopant_density_in_1e14_per_cm2": 0.84, "segregation_energy_eV": {"from the interior of Si": -1.29, "from the interior of SiO₂": null}, "potential_step_eV": -0.07, "neighbours_at_the_interface": "3 Si at 1.78 to 1.83 Å"}, "over_all_sorts_of_site_in_r2SCAN": {"lowest_sort": {"at the interface": "in place of O", "inside Si": "as an interstitial"}, "segregation_energy_eV": {"from the interior of Si": -1.7}, "potential_step_eV": 0.44}, "sites": [{"relaxed_in": "r2SCAN", "place": "the interior of Si", "sort": "in place of Si", "height_over_the_boundary_A": -14.7, "neighbours": "4 Si at 2.02 to 2.03 Å", "replaces_atom": 41, "counts_as_the_interface": false, "energy_eV": {"r2SCAN": 1.18}}, {"relaxed_in": "r2SCAN", "place": "the interior of Si", "sort": "in place of Si", "height_over_the_boundary_A": -14.4, "neighbours": "3 Si at 1.82 to 1.86 Å", "replaces_atom": 41, "moved_off_that_site_A": 0.5, "moment_muB": {"r2SCAN": 1.0}, "counts_as_the_interface": false, "energy_eV": {"r2SCAN": 1.17, "HSE06": 1.17}}, {"relaxed_in": "r2SCAN", "place": "the interior of Si", "sort": "as an interstitial", "height_over_the_boundary_A": -13.4, "neighbours": "3 Si at 1.72 to 1.76 Å", "largest_move_of_another_atom_A": 0.7, "moment_muB": {"r2SCAN": 0.9}, "counts_as_the_interface": false, "energy_eV": {"r2SCAN": 1.0}}, {"relaxed_in": "r2SCAN", "place": "the interior of Si", "sort": "as an interstitial", "height_over_the_boundary_A": -13.1, "neighbours": "3 Si at 1.72 to 1.82 Å", "moment_muB": {"r2SCAN": 1.0}, "counts_as_the_interface": false, "energy_eV": {"r2SCAN": 1.05}}, {"relaxed_in": "r2SCAN", "place": "the sixth atomic layer of Si", "sort": "in place of Si", "height_over_the_boundary_A": -7.6, "neighbours": "3 Si at 1.82 to 1.86 Å", "replaces_atom": 22, "moved_off_that_site_A": 0.6, "moment_muB": {"r2SCAN": 1.0}, "counts_as_the_interface": false, "energy_eV": {"r2SCAN": 1.1}}, {"relaxed_in": "r2SCAN", "place": "the third atomic layer of Si", "sort": "in place of Si", "height_over_the_boundary_A": -4.0, "neighbours": "4 Si at 1.97 to 1.99 Å", "replaces_atom": 9, "counts_as_the_interface": true, "energy_eV": {"r2SCAN": 0.69}, "potential_step_eV": {"r2SCAN": -0.04}}, {"relaxed_in": "r2SCAN", "place": "the second atomic layer of Si", "sort": "in place of Si", "height_over_the_boundary_A": -3.0, "neighbours": "3 Si at 1.77 to 1.86 Å", "replaces_atom": 7, "moved_off_that_site_A": 0.7, "moment_muB": {"r2SCAN": 1.0}, "counts_as_the_interface": true, "energy_eV": {"r2SCAN": 0.08, "HSE06": 0.05}, "potential_step_eV": {"r2SCAN": 0.04, "HSE06": 0.04}}, {"relaxed_in": "r2SCAN", "place": "the second atomic layer of Si", "sort": "in place of Si", "height_over_the_boundary_A": -2.9, "neighbours": "3 Si at 1.77 to 1.85 Å", "replaces_atom": 5, "moved_off_that_site_A": 0.7, "largest_move_of_another_atom_A": 0.8, "moment_muB": {"r2SCAN": 1.0}, "counts_as_the_interface": true, "energy_eV": {"r2SCAN": 0.26}, "potential_step_eV": {"r2SCAN": -0.02}}, {"relaxed_in": "r2SCAN", "place": "the second atomic layer of Si", "sort": "in place of Si", "height_over_the_boundary_A": -2.2, "neighbours": "3 Si at 1.80 to 1.84 Å", "replaces_atom": 6, "moved_off_that_site_A": 0.7, "moment_muB": {"r2SCAN": 1.0}, "counts_as_the_interface": true, "energy_eV": {"r2SCAN": 0.0, "HSE06": 0.0}, "potential_step_eV": {"r2SCAN": -0.14, "HSE06": -0.13}}, {"relaxed_in": "r2SCAN", "place": "the first atomic layer of Si", "sort": "in place of Si", "height_over_the_boundary_A": -1.9, "neighbours": "3 Si at 1.81 to 1.84 Å", "replaces_atom": 100, "moved_off_that_site_A": 0.7, "largest_move_of_another_atom_A": 1.2, "counts_as_the_interface": true, "energy_eV": {"r2SCAN": 1.24}, "potential_step_eV": {"r2SCAN": 0.3}}, {"relaxed_in": "r2SCAN", "place": "the second atomic layer of Si", "sort": "in place of Si", "height_over_the_boundary_A": -0.9, "neighbours": "3 Si at 1.76 to 1.86 Å", "replaces_atom": 108, "moved_off_that_site_A": 0.7, "moment_muB": {"r2SCAN": 1.0}, "counts_as_the_interface": true, "energy_eV": {"r2SCAN": 0.09}, "potential_step_eV": {"r2SCAN": 0.07}}, {"relaxed_in": "r2SCAN", "place": "the interface", "sort": "in place of O", "height_over_the_boundary_A": -0.7, "neighbours": "2 Si at 1.64 to 1.65 Å", "replaces_atom": 162, "moment_muB": {"r2SCAN": 0.6}, "counts_as_the_interface": true, "energy_eV": {"r2SCAN": -0.7, "HSE06": -0.62}, "potential_step_eV": {"r2SCAN": 0.44, "HSE06": 0.26}}, {"relaxed_in": "r2SCAN", "place": "the interior of SiO₂", "sort": "in place of O", "height_over_the_boundary_A": 6.6, "neighbours": "2 Si at 1.69 Å", "replaces_atom": 132, "moment_muB": {"r2SCAN": 0.9}, "counts_as_the_interface": false, "energy_eV": {"r2SCAN": 0.39}, "raises_the_upper_ends_levels_against_the_lowers_by_eV": {"r2SCAN": 0.72}}, {"relaxed_in": "r2SCAN", "place": "the interior of SiO₂", "sort": "in place of O", "height_over_the_boundary_A": 9.2, "neighbours": "2 Si at 1.70 Å", "replaces_atom": 147, "moment_muB": {"r2SCAN": 0.9}, "counts_as_the_interface": false, "energy_eV": {"r2SCAN": 0.36}, "raises_the_upper_ends_levels_against_the_lowers_by_eV": {"r2SCAN": 0.7}}, {"relaxed_in": "r2SCAN", "place": "the interior of SiO₂", "sort": "in place of Si", "height_over_the_boundary_A": 10.2, "neighbours": "1 O at 1.14 Å", "replaces_atom": 3, "moved_off_that_site_A": 4.1, "largest_move_of_another_atom_A": 2.2, "moment_muB": {"r2SCAN": 0.8}, "counts_as_the_interface": false, "energy_eV": {"r2SCAN": 12.6}, "raises_the_upper_ends_levels_against_the_lowers_by_eV": {"r2SCAN": 1.16}}], "change_in_an_electrons_potential_energy": {"about": "In r²SCAN, with the dopant on that lowest site: the median over the other atoms in slices of 4 Å, against the deep atoms of Si.", "height_over_the_boundary_A": [-29, -26, -22, -17, -13, -10, -7, -2, 2, 6, 10, 14], "eV": [0.0, 0.0, 0.0, 0.0, 0.0, 0.01, 0.01, -0.01, -0.15, -0.12, -0.14, -0.14]}, "why_null": ["For r²SCAN's segregation energy from SiO₂, HSE06's segregation energy from SiO₂, r²SCAN's partition energy, HSE06's partition energy and the lower density's energy from SiO₂: inside SiO₂ the dopant trades charge with Si, so that its energy there is largely that of charging the slab, and depends on its depth."], "structures": {"about": "Cartesian positions in Å, both relaxed in r²SCAN. The doped one has the lowest site at the interface, and began from PET-MAD's relaxed structure. Atoms count from 1.", "cell": [[7.6995, 0.0, 0.0], [0.0, 7.6995, 0.0], [0.0, 0.0, 59.8779]], "boundary_z": 37.13, "held_atoms": [81, 82, 83, 84, 85, 86, 87, 88, 89, 90, 91, 92, 93, 94, 95, 96, 101, 103, 118, 119, 120, 121, 125, 127, 134, 141, 150, 156, 159], "clean": ["Si 2.568 6.388 47.371", "Si 4.030 1.431 51.737", "Si 6.597 5.967 43.542", "Si 6.561 5.600 51.780", "Si 5.787 2.005 34.659", "Si 5.857 5.680 34.618", "Si 1.823 2.038 34.635", "Si 1.973 5.717 34.680", "Si 5.777 3.834 33.173", "Si 5.808 0.004 33.382", "Si 1.896 0.014 33.392", "Si 1.933 3.883 33.189", "Si 3.851 3.862 31.847", "Si 3.850 0.024 32.026", "Si 0.005 7.698 31.972", "Si 0.009 3.863 31.849", "Si 3.856 1.898 30.569", "Si 3.845 5.834 30.579", "Si 0.018 1.902 30.561", "Si 7.693 5.812 30.549", "Si 5.783 1.913 29.209", "Si 5.764 5.813 29.202", "Si 1.937 1.907 29.198", "Si 1.928 5.809 29.204", "Si 5.772 3.861 27.868", "Si 5.777 0.014 27.820", "Si 1.929 0.007 27.816", "Si 1.933 3.859 27.865", "Si 3.853 3.858 26.494", "Si 3.854 0.010 26.463", "Si 0.002 0.010 26.465", "Si 0.002 3.861 26.503", "Si 3.851 1.941 25.117", "Si 3.854 5.776 25.119", "Si 0.001 1.944 25.123", "Si 0.002 5.775 25.122", "Si 5.777 1.939 23.759", "Si 5.778 5.777 23.758", "Si 1.925 1.939 23.759", "Si 1.927 5.778 23.760", "Si 5.777 3.857 22.392", "Si 5.778 0.008 22.403", "Si 1.926 0.008 22.404", "Si 1.927 3.858 22.393", "Si 3.852 3.857 21.034", "Si 3.852 0.007 21.042", "Si 0.002 0.007 21.040", "Si 0.002 3.857 21.033", "Si 3.852 1.929 19.677", "Si 3.851 5.783 19.677", "Si 0.002 1.930 19.676", "Si 0.002 5.783 19.676", "Si 5.776 1.929 18.315", "Si 5.776 5.781 18.315", "Si 1.927 1.929 18.315", "Si 1.927 5.781 18.315", "Si 5.776 3.855 16.956", "Si 5.776 0.005 16.953", "Si 1.927 0.005 16.953", "Si 1.927 3.855 16.956", "Si 3.851 3.854 15.594", "Si 3.851 0.004 15.593", "Si 0.001 0.004 15.593", "Si 0.001 3.854 15.595", "Si 3.851 1.929 14.233", "Si 3.851 5.778 14.233", "Si 0.001 1.929 14.233", "Si 0.001 5.778 14.233", "Si 5.776 1.928 12.872", "Si 5.776 5.777 12.872", "Si 1.926 1.928 12.872", "Si 1.926 5.777 12.872", "Si 5.775 3.852 11.512", "Si 5.775 0.002 11.512", "Si 1.926 0.002 11.512", "Si 1.926 3.852 11.512", "Si 3.850 3.850 10.153", "Si 3.850 0.000 10.153", "Si 0.001 0.000 10.153", "Si 0.001 3.850 10.153", "Si 3.850 1.925 8.796", "Si 3.850 5.775 8.796", "Si 0.000 1.925 8.796", "Si 0.000 5.775 8.796", "Si 5.775 1.925 7.435", "Si 5.775 5.775 7.435", "Si 1.925 1.925 7.435", "Si 1.925 5.775 7.435", "H 5.775 0.771 6.500", "H 5.775 3.079 6.500", "H 5.775 6.929 6.500", "H 5.775 4.621 6.500", "H 1.925 3.079 6.500", "H 1.925 0.771 6.500", "H 1.925 4.621 6.500", "H 1.925 6.929 6.500", "Si 0.177 2.586 46.601", "Si 3.782 2.265 35.870", "Si 1.968 2.787 40.351", "Si 0.054 5.089 35.896", "Si 3.562 6.149 51.914", "Si 5.222 1.011 42.719", "Si 6.892 2.528 52.227", "Si 1.234 5.495 49.870", "Si 0.532 6.769 38.531", "Si 7.414 2.028 38.225", "Si 2.135 0.528 42.471", "Si 7.648 2.681 35.967", "Si 1.035 5.633 41.309", "Si 4.875 1.760 39.806", "Si 5.565 3.366 44.715", "Si 3.322 1.233 48.821", "Si 3.211 3.492 46.707", "Si 3.588 7.570 38.010", "Si 0.654 2.492 49.526", "Si 0.760 7.583 45.197", "Si 3.961 5.340 35.943", "H 6.819 6.610 52.815", "H 3.142 5.327 53.054", "H 0.042 1.942 53.266", "H 2.922 2.355 52.011", "O 1.807 4.256 40.994", "O 3.630 0.902 42.907", "O 3.693 2.490 47.881", "O 3.697 7.689 52.402", "O 5.963 2.483 38.836", "O 7.405 2.079 50.753", "O 7.341 6.458 44.896", "O 5.580 4.763 43.894", "O 7.361 0.404 38.304", "O 3.516 2.643 39.888", "O 1.212 0.543 43.791", "O 2.082 7.198 38.421", "O 7.496 5.895 50.487", "O 1.323 6.080 48.367", "O 2.015 6.887 45.939", "O 6.767 3.418 45.792", "O 3.627 1.186 37.077", "O 0.258 6.149 39.990", "O 1.409 3.886 49.855", "O 2.456 6.091 50.737", "O 4.260 1.256 50.134", "O 0.161 1.038 46.144", "O 1.773 1.347 49.299", "O 3.419 5.029 47.173", "O 0.106 5.670 37.434", "O 1.650 3.222 46.357", "O 7.663 5.383 42.481", "O 4.461 0.262 39.309", "O 5.377 2.005 52.412", "O 2.099 6.760 41.785", "O 1.592 1.641 41.432", "O 5.844 7.239 42.902", "O 5.568 1.587 41.251", "O 5.809 2.067 43.785", "O 6.939 4.140 52.375", "O 3.506 7.542 48.014", "O 4.115 3.218 45.406", "O 4.997 5.633 51.344", "O 0.955 2.624 39.094", "O 4.197 6.286 37.255", "O 3.854 3.791 36.489", "O 7.491 2.657 48.172"], "doped": ["Si 2.572 6.352 47.371", "Si 4.031 1.429 51.736", "Si 6.609 5.897 43.529", "Si 6.561 5.600 51.780", "Si 5.782 1.935 34.797", "N 5.833 5.117 35.054", "Si 1.845 2.067 34.713", "Si 1.987 5.715 34.785", "Si 5.774 3.981 33.627", "Si 5.785 0.107 33.389", "Si 1.903 0.030 33.513", "Si 1.925 3.933 33.294", "Si 3.922 4.004 32.111", "Si 3.826 0.113 32.127", "Si 0.015 7.778 32.098", "Si -0.078 4.000 32.108", "Si 3.889 2.050 30.771", "Si 3.854 5.908 30.735", "Si -0.020 2.041 30.774", "Si 7.678 5.886 30.711", "Si 5.783 2.004 29.379", "Si 5.762 5.890 29.355", "Si 1.932 2.067 29.424", "Si 1.924 5.877 29.380", "Si 5.772 3.940 28.025", "Si 5.774 0.102 27.994", "Si 1.926 0.127 28.051", "Si 1.928 3.955 28.018", "Si 3.851 3.937 26.656", "Si 3.837 0.101 26.659", "Si 0.014 0.101 26.661", "Si -0.001 3.942 26.662", "Si 3.845 2.015 25.290", "Si 3.846 5.866 25.302", "Si 0.002 2.018 25.294", "Si 0.006 5.867 25.302", "Si 5.775 2.004 23.934", "Si 5.776 5.860 23.942", "Si 1.923 2.007 23.927", "Si 1.926 5.851 23.933", "Si 5.775 3.930 22.576", "Si 5.775 0.076 22.571", "Si 1.924 0.074 22.571", "Si 1.925 3.927 22.566", "Si 3.852 3.917 21.209", "Si 3.850 0.065 21.209", "Si 0.000 0.064 21.208", "Si -0.002 3.917 21.208", "Si 3.851 1.987 19.847", "Si 3.850 5.837 19.845", "Si -0.001 1.987 19.846", "Si -0.001 5.837 19.844", "Si 5.775 1.976 18.483", "Si 5.774 5.826 18.481", "Si 1.925 1.977 18.484", "Si 1.925 5.826 18.483", "Si 5.775 3.897 17.120", "Si 5.775 0.048 17.119", "Si 1.925 0.048 17.121", "Si 1.925 3.897 17.120", "Si 3.850 3.886 15.757", "Si 3.849 0.037 15.757", "Si 0.001 0.037 15.757", "Si 0.000 3.886 15.757", "Si 3.850 1.958 14.394", "Si 3.850 5.807 14.395", "Si 0.000 1.958 14.394", "Si 0.000 5.807 14.395", "Si 5.775 1.947 13.032", "Si 5.775 5.796 13.032", "Si 1.925 1.947 13.032", "Si 1.925 5.796 13.032", "Si 5.775 3.868 11.670", "Si 5.775 0.018 11.670", "Si 1.925 0.018 11.670", "Si 1.925 3.868 11.670", "Si 3.850 3.854 10.309", "Si 3.850 0.004 10.309", "Si 0.000 0.004 10.309", "Si 0.000 3.854 10.309", "Si 3.850 1.925 8.949", "Si 3.850 5.775 8.949", "Si 0.000 1.925 8.949", "Si 0.000 5.775 8.949", "Si 5.775 1.925 7.588", "Si 5.775 5.775 7.588", "Si 1.925 1.925 7.588", "Si 1.925 5.775 7.588", "H 5.775 0.771 6.653", "H 5.775 3.079 6.653", "H 5.775 6.929 6.653", "H 5.775 4.621 6.653", "H 1.925 3.079 6.653", "H 1.925 0.771 6.653", "H 1.925 4.621 6.653", "H 1.925 6.929 6.653", "Si 0.182 2.522 46.595", "Si 3.782 2.261 35.978", "Si 1.990 2.743 40.395", "Si -0.229 4.991 35.875", "Si 3.562 6.149 51.914", "Si 5.201 0.930 42.727", "Si 6.892 2.528 52.227", "Si 1.234 5.486 49.873", "Si 0.576 6.616 38.449", "Si 7.466 1.973 38.298", "Si 2.123 0.470 42.477", "Si 7.664 2.599 36.044", "Si 1.088 5.547 41.299", "Si 4.844 1.612 39.792", "Si 5.571 3.297 44.702", "Si 3.327 1.201 48.823", "Si 3.212 3.446 46.696", "Si 3.622 7.447 37.915", "Si 0.662 2.476 49.527", "Si 0.757 7.519 45.196", "Si 4.251 5.268 35.894", "H 6.819 6.610 52.815", "H 3.142 5.327 53.054", "H 0.042 1.942 53.266", "H 2.922 2.355 52.011", "O 1.917 4.177 41.127", "O 3.609 0.849 42.937", "O 3.699 2.450 47.872", "O 3.697 7.689 52.402", "O 5.952 2.313 38.829", "O 7.405 2.079 50.753", "O 7.364 6.370 44.885", "O 5.605 4.683 43.869", "O 7.599 0.370 38.472", "O 3.513 2.536 39.884", "O 1.186 0.482 43.786", "O 2.161 6.787 38.132", "O 7.496 5.895 50.487", "O 1.322 6.059 48.365", "O 2.028 6.849 45.934", "O 6.770 3.346 45.781", "O 3.505 1.178 37.170", "O 0.395 5.924 39.889", "O 1.407 3.876 49.856", "O 2.456 6.091 50.737", "O 4.267 1.240 50.135", "O 0.152 0.969 46.149", "O 1.782 1.330 49.312", "O 3.409 4.984 47.169", "O -0.202 5.722 37.342", "O 1.656 3.156 46.340", "O 7.656 5.357 42.426", "O 4.388 0.119 39.294", "O 5.377 2.005 52.412", "O 2.105 6.715 41.769", "O 1.578 1.569 41.429", "O 5.815 7.162 42.936", "O 5.537 1.442 41.236", "O 5.805 2.000 43.769", "O 6.939 4.140 52.375", "O 3.508 7.505 48.022", "O 4.120 3.174 45.396", "O 4.997 5.633 51.344", "O 0.925 2.713 39.172", "O 4.490 6.386 37.056", "O 3.913 3.801 36.574", "O 7.505 2.619 48.166"]}, "notes_on_the_results": {"warnings": ["At the interface r²SCAN puts N 0.70 eV lower in place of O, so the main values aren't those of its lowest site.", "In r²SCAN a site in the second atomic layer of Si is only 0.09 eV over the interface's lowest and gives a shift of +0.07 eV, so the shift hangs on which is taken.", "In r²SCAN a site in the second atomic layer of Si is only 0.08 eV over the interface's lowest and gives a shift of +0.04 eV, so the shift hangs on which is taken.", "Inside Si, r²SCAN puts N 0.17 eV lower as an interstitial, so the main value from there isn't counted from its lowest site."]}, "run_times": ["r²SCAN relaxation in our DFT code, 77 runs (163 to 326 atoms): 84 to 1,492 s each on 16 vCPUs (AMD EPYC).", "search of the dopant's sites with the learned potential PET-MAD (163 atoms): 595 s on 16 vCPUs (Intel Xeon).", "r²SCAN single point in our DFT code, 30 runs (2 to 326 atoms): 4 to 367 s each on 16 vCPUs (AMD EPYC).", "r²SCAN single point in our DFT code, 14 runs (163 to 326 atoms): 272 to 653 s each on 32 vCPUs (AMD EPYC).", "HSE06 single point in our DFT code, 5 runs (163 atoms): 118 to 545 s each on 32 vCPUs (AMD EPYC).", "HSE06 single point in our DFT code, 7 runs (2 to 163 atoms): 7 to 270 s each on 16 vCPUs (AMD EPYC).", "r²SCAN relaxation in our DFT code, 2 runs (326 atoms): 388 to 570 s each on 32 vCPUs (AMD EPYC).", "r²SCAN band edges of a bulk crystal in our DFT code, 2 runs (2 atoms): 4 to 5 s each on 16 vCPUs (AMD EPYC).", "HSE06 band edges of a bulk crystal in our DFT code (2 atoms): 6 s on 16 vCPUs (AMD EPYC)."]}